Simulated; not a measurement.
{"formula": "Hf3Ti2Ir3", "space_group": "P6_3/mcm", "property": "relaxed structure and formation energy", "method": {"name": "r²SCAN", "program": "our DFT code", "known_error": "On alloys and other crystals with few anions or none in our tests, it missed measured formation enthalpies by 0.05 eV per atom and volumes by 1.5% on average. Its competing phases and elements may have used any of our builds. Put on one zero, their energies agreed within 0.13 meV per atom in nine of ten, but about one magnetic run in fifty ended in another state."}, "notes": ["A learned potential took the relaxation's first steps, and DFT finished it. No distortion of lower symmetry was looked for, except any that an order of spins or orbitals brings, so the crystal may be unstable against one.", "In our tests the cohesive energies of 22 transition metals missed by 0.4 eV per atom on average, and a compound carries its elements' errors in proportion.", "The states at the Fermi level are averaged over about 0.1 eV.", "The formation energy is relative to hcp Hf, ω-Ti (lower in r²SCAN than its usual form) and fcc Ir.", "Our list of phases has no other structure of this formula, so none was compared."], "caution": "Some of these results are doubtful; see the notes after them.", "values": {"formation_energy_eV_per_atom": -0.902, "energy_above_hull_meV_per_atom": 0, "cohesive_energy_eV_per_atom": 7.13, "band_gap_eV": 0.0, "states_at_fermi_level_per_eV_per_atom": 0.91, "unenhanced_sommerfeld_coefficient_mJ_per_K2_per_mol_of_atoms": 2.15, "density_g_per_cm3": 14.36, "volume_Å3_per_atom": 17.46, "magnetic_order": "antiferromagnetic", "kind_of_order_is_decided_in_this_method": false, "net_moment_μB_per_formula_unit": 0.0, "formation_energy_with_spin_orbit_eV_per_atom": -0.914, "band_gap_with_spin_orbit_eV": 0.0, "states_at_fermi_level_with_spin_orbit_per_eV_per_atom": 0.96, "dimensions_of_bonding": 3, "is_polar": false, "nearest_neighbours_Å": {"Ti–Ti": 2.62, "Ti–Ir": 2.72, "Hf–Ir": 2.76}, "neighbours": {"Hf": "5 Ir (1 at 2.76, 2 at 2.77 and 2 at 2.90 Å), 6 Hf (4 at 3.25 and 2 at 3.32 Å) and 4 Ti at 3.30 Å", "Ti": "2 Ti at 2.62 Å, 6 Ir at 2.72 Å and 6 Hf at 3.30 Å", "Ir": "4 Ti at 2.72 Å, 5 Hf (1 at 2.76, 2 at 2.77 and 2 at 2.90 Å) and 2 Ir at 3.02 Å"}, "lowest_mixture_of_other_formulas": [{"formula": "HfTiIr", "space_group": "Imma", "share_of_atoms": 0.75, "formation_energy_eV_per_atom": -0.841, "structure_is_from": "Alexandria"}, {"formula": "HfIr", "space_group": "Cmcm", "share_of_atoms": 0.25, "formation_energy_eV_per_atom": -1.053, "structure_is_by_analogy": true}], "energy_above_that_mixture_meV_per_atom": -9}, "structure": {"cell": {"a": 7.85, "c": 5.236}, "sites": [["Hf", "6g", 0.2445, 0, 0.25], ["Ti", "4d", "1/3", "2/3", 0], ["Ir", "6g", 0.5963, 0, 0.25]], "relaxed_in": "r²SCAN", "before_relaxation": {"source": "a guess, made by putting other elements into another crystal's structure, and relaxing or resizing it with learned potentials", "space_group": "P6_3/mcm", "cell": {"a": 7.889, "c": 5.171}, "sites": [["Hf", "6g", 0.2445, 0, 0.25], ["Ti", "4d", "1/3", "2/3", 0], ["Ir", "6g", 0.598, 0, 0.25]]}}, "notes_on_the_results": {"notes": ["The values with spin–orbit coupling rest on a further run, with no atom moved and the spins started along c. All the others leave it out. In our tests on six compounds, our DFT code and VASP differed by 0.01 eV per atom on average in the coupling's effect on the formation energy. The coupling's change in the states at the Fermi level is only rough, above all near a band's edge, since its tetrahedra aren't corrected for the bands' curvature.", "The hull is built from a list of measured and predicted phases of these elements, in the same method. Most of those were relaxed by a learned potential and then loosely by DFT, which in a few left the potential's cell as it was. Where a further search of such a phase's structure and magnetic order ended lower and lowers the hull, that result counts.", "The relaxed crystal is itself among the listed phases, one built by analogy with a form of Hf₃Ti₂Ga₃.", "The magnetic order is undecided, since the lowest states are too close to rank with confidence. DFT often gives a metal weak moments that the real one lacks, so this one's may not be real."]}, "run_times": {"relaxation_and_ground_state": ["The learned potential PET-MAD, first guess at the structure, which DFT may not use (16 atoms): 10 s on 4 vCPUs (Intel Xeon).", "Our DFT code, r²SCAN single point, 5 runs (16 atoms): from 17 s (200 k-points, light settings) to 64 s (200 k-points, spin-polarised, light settings) on 4 vCPUs, summing to 3.2 min.", "Our DFT code, r²SCAN single point, 13 runs (spin-polarised): from 14 s (16 atoms, 200 k-points, light settings) to 6.1 min (32 atoms, 144 k-points, light settings) on 16 vCPUs, summing to 26 min.", "Our DFT code, r²SCAN relaxation (16 atoms, 175 k-points, spin-polarised, 6 steps): 23 s on 16 vCPUs (AMD EPYC).", "Our DFT code, r²SCAN single point with band energies (16 atoms, 490 k-points, bands at 104 k-points, spin-polarised): 88 s on 16 vCPUs (AMD EPYC).", "Our DFT code, r²SCAN single point with density of states (16 atoms, 96 k-points, 768-point k-mesh for the density of states, spin-polarised): 28 s on 16 vCPUs (AMD EPYC).", "Our DFT code, r²SCAN+SOC single point with density of states (16 atoms, 96 k-points, 768-point k-mesh for the density of states): 2.2 min on 16 vCPUs (AMD EPYC).", "Together these used 8.3 vCPU-hours."]}}